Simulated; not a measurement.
{"title": "The residual resistivity of Ta (bcc) with Ni on sites of Ta, 3.0 for each 100 of all its sites", "composition, at.%": {"Ta": 97.0, "Ni": 3.0}, "the perfect crystal": "Ta (bcc), Im-3m (229)", "series": ["The residual resistivity of Ta (bcc) with Ni on sites of Ta", "The residual resistivity of Ta (bcc) with defects, about 3 for each 100 of all the crystal's sites", "The residual resistivity of metals with Ni on sites of the host, about 3 for each 100 of all the crystal's sites"], "method": "The Kubo–Greenwood formula, summed by our own script on the levels and velocities of plane-wave PAW DFT in VASP 6.6.1, in r²SCAN, PBEsol and LDA, all on structures that PBEsol relaxed at 400 eV on 2×2×2 k-points. Each method has one self-consistent run on each cell, on 8 other inequivalent k-points, at 400 eV, with a Gaussian smearing of 0.1 eV and the PBE PAW datasets Ni and Ta. These cells have no spin, since PBEsol, begun with parallel moments, had kept none over 0.15 μB by the end of its relaxation, though its iterations can lose weak ones. A periodic cell conducts perfectly by itself, so each one's conductivity, as a mean over directions, was summed with an added scattering rate η of 0.1 to 0.5 eV (a Lorentzian's half width), and fitted to 1/(ρ + aη) + cη. The result is the cells' mean ρ, and the extrapolation is our own. The atoms are at rest, so it leaves out phonons, as well as grain boundaries, surfaces, spin–orbit coupling and localisation beyond the cell.", "structures found by": "Three supercells of different shapes each had 200 Ta sites. In each, 6 random Ta atoms were replaced by Ni. Each cell was shaken and relaxed on the learned potential PET-MAD, and PBEsol then relaxed its atoms and its cell. The disorder is frozen in, and wasn't annealed. We didn't calculate whether the crystal would hold so much, or would hold it in this form, so a real film may instead have other defects, clusters or a second phase.", "our tests": "We compared about 680 of our results with about 3 defects for each 100 sites, in PBEsol, with the dilute limit by another method and program, which they needn't match exactly. In hosts with ample carriers, about 530 defects with no spin gave a median of 0.99 times that limit, with four fifths between 0.78 and 1.22 times, and all between 0.3 and 2.5. Another 70 weak scatterers, whose limit is under 5 µΩ·cm, gave 0.8 to 2.3 times, and 34 that were run with spin 0.2 to 1.9. In semimetals and other hosts with few carriers, 46 gave 0.1 to 3.3 times. That leaves out the cases that we call unresolved and ten whose guests lay in another place, and no larger amount was compared. The functionals share these errors, so their spread is no bound on them.", "lab check": "This method narrowly passed its lab check on crystals. r²SCAN (or PBEsol, for three with moments) was off by a factor of 1.32 on average, where our limit for passing is 1.35, against the measured residual resistivities of 21 crystals with 2 to 26% of vacancies or solutes. It gave 0.6 to 1.3 times the measured value, but 3.5 times for one nitride whose perfect crystal is unstable. It put in the right order all ten pairs that differ only in amount, and whose measured values differ by over 20%. None had interstitials or exchanged atoms, and none was of NiAl, TiN, Ru, Mo, Rh or Ir.", "results": {"r²SCAN": {"the residual resistivity, in µΩ·cm": 11.1, "the same from each cell alone, µΩ·cm": [10.2, 12.2, 10.7], "the same from η of 0.2 to 0.6 eV, µΩ·cm": 11.6, "the same for the perfect crystal, which should give zero, µΩ·cm": 0.0, "states at the Fermi level, per eV and atom": 1.1, "the perfect crystal's states there": 1.2}, "PBEsol": {"the residual resistivity, in µΩ·cm": 11.3, "the same from each cell alone, µΩ·cm": [11.0, 12.5, 10.4], "the same from η of 0.2 to 0.6 eV, µΩ·cm": 11.9, "the same for the perfect crystal, which should give zero, µΩ·cm": 0.0, "states at the Fermi level, per eV and atom": 1.2, "the perfect crystal's states there": 1.3}, "LDA": {"the residual resistivity, in µΩ·cm": 11.5, "the same from each cell alone, µΩ·cm": [11.7, 12.4, 10.3], "the same from η of 0.2 to 0.6 eV, µΩ·cm": 12.1, "the same for the perfect crystal, which should give zero, µΩ·cm": 0.0, "states at the Fermi level, per eV and atom": 1.1, "the perfect crystal's states there": 1.3}}, "the methods' range, as % of their mean": 4, "the resistivity over the number of defects for each 100 of all the sites, µΩ·cm": {"r²SCAN": 3.7, "PBEsol": 3.8, "LDA": 3.8}, "each element's rough share of the states at the Fermi level within the atoms' spheres, in r²SCAN, %": {"Ta": 98, "Ni": 2}, "the relaxed cells, in PBEsol": {"density, g/cm³": 17.0, "the perfect crystal's density, g/cm³": 17.1, "swelling over the perfect crystal with as many sites, % by volume (unsure by 0.5 points or more)": -1.1, "the largest principal strain of any cell against the perfect crystal, at equal volumes, % (unsure by up to 2 points)": 0.2, "rms move of the atoms from their sites, Å": 0.03, "shortest and typical distance from an atom of the first element to the nearest of the second, Å": {"Ni–Ni": [2.87, 4.7], "Ni–Ta": [2.72, 2.77], "Ta–Ta": [2.75, 2.81]}}, "the first cell": {"vectors, Å": [[-3.258, -6.517, -13.037], [3.245, -13.039, 6.524], [-14.675, -1.645, 4.9]], "atoms, Å": [["Ni", -8.18, -11.41, -4.89], ["Ni", -9.78, -16.31, 0.0], ["Ni", -4.92, -11.41, 1.63], ["Ni", -13.04, -6.53, 3.28], ["Ni", -9.79, -3.29, 3.3], ["Ni", -8.14, -1.62, 1.63], ["Ta", -9.76, -19.61, -3.27], ["Ta", -8.17, -17.94, -4.84], ["Ta", -6.55, -16.3, -6.52], ["Ta", -6.56, -19.58, -3.26], ["Ta", -4.93, -17.94, -4.88], ["Ta", -3.28, -16.3, -6.52], ["Ta", -1.64, -14.67, -8.14], ["Ta", -1.64, -17.93, -4.89], ["Ta", -14.67, -14.68, -4.89], ["Ta", -13.04, -13.04, -6.52], ["Ta", -14.66, -17.94, -1.61], ["Ta", -13.03, -16.32, -3.24], ["Ta", -11.4, -14.67, -4.88], ["Ta", -9.78, -13.02, -6.5], ["Ta", -8.18, -11.4, -8.17], ["Ta", -6.53, -9.78, -9.78], ["Ta", -4.87, -8.16, -11.42], ["Ta", -13.03, -19.57, 0.01], ["Ta", -11.38, -17.93, -1.61], ["Ta", -9.78, -16.29, -3.26], ["Ta", -8.17, -14.66, -4.88], ["Ta", -6.56, -13.02, -6.51], ["Ta", -4.91, -11.41, -8.14], ["Ta", -3.25, -9.78, -9.79], ["Ta", -8.19, -17.94, -1.62], ["Ta", -6.55, -16.3, -3.25], ["Ta", -4.93, -14.66, -4.88], ["Ta", -3.29, -13.04, -6.51], ["Ta", -1.63, -11.41, -8.12], ["Ta", -4.93, -17.93, -1.63], ["Ta", -3.29, -16.3, -3.25], ["Ta", -1.66, -14.67, -4.88], ["Ta", 0.0, -16.3, -3.26], ["Ta", -16.28, -9.8, -6.53], ["Ta", -14.64, -8.18, -8.16], ["Ta", -14.68, -11.43, -4.89], ["Ta", -13.03, -9.81, -6.5], ["Ta", -11.44, -8.19, -8.17], ["Ta", -14.66, -14.69, -1.61], ["Ta", -13.03, -13.05, -3.24], ["Ta", -11.42, -11.42, -4.89], ["Ta", -9.8, -9.8, -6.52], ["Ta", -8.19, -8.16, -8.16], ["Ta", -6.53, -6.52, -9.78], ["Ta", -13.04, -16.32, 0.01], ["Ta", -11.38, -14.69, -1.61], ["Ta", -9.77, -13.03, -3.26], ["Ta", -6.57, -9.8, -6.5], ["Ta", -4.9, -8.16, -8.14], ["Ta", -3.25, -6.52, -9.78], ["Ta", -11.39, -17.92, 1.62], ["Ta", -8.18, -14.68, -1.61], ["Ta", -6.56, -13.02, -3.26], ["Ta", -4.9, -11.41, -4.9], ["Ta", -3.28, -9.78, -6.51], ["Ta", -16.3, -9.79, -3.24], ["Ta", -8.18, -17.92, 1.6], ["Ta", -6.54, -16.3, 0.0], ["Ta", -4.93, -14.66, -1.62], ["Ta", -3.3, -13.04, -3.24], ["Ta", -1.62, -11.41, -4.88], ["Ta", -3.27, -16.29, 0.0], ["Ta", -1.65, -14.66, -1.62], ["Ta", 0.01, -13.05, -3.25], ["Ta", -0.01, -16.3, 0.01], ["Ta", -14.66, -8.16, -4.9], ["Ta", -13.03, -6.56, -6.54], ["Ta", -14.67, -11.42, -1.61], ["Ta", -13.03, -9.79, -3.23], ["Ta", -11.41, -8.17, -4.89], ["Ta", -9.8, -6.54, -6.53], ["Ta", -13.03, -13.06, 0.02], ["Ta", -11.4, -11.42, -1.61], ["Ta", -9.77, -9.8, -3.27], ["Ta", -8.17, -8.15, -4.89], ["Ta", -6.54, -6.54, -6.51], ["Ta", -4.89, -4.89, -8.15], ["Ta", -13.03, -16.32, 3.27], ["Ta", -11.38, -14.71, 1.62], ["Ta", -9.77, -13.04, 0.01], ["Ta", -8.16, -11.42, -1.59], ["Ta", -6.56, -9.8, -3.26], ["Ta", -4.92, -8.16, -4.88], ["Ta", -3.26, -6.52, -6.52], ["Ta", -9.77, -16.31, 3.29], ["Ta", -8.17, -14.68, 1.62], ["Ta", -6.53, -13.03, 0.01], ["Ta", -4.92, -11.41, -1.64], ["Ta", -3.29, -9.78, -3.25], ["Ta", -1.63, -8.14, -4.87], ["Ta", -6.55, -16.29, 3.26], ["Ta", -4.92, -14.68, 1.61], ["Ta", -3.3, -13.01, 0.02], ["Ta", -1.65, -11.41, -1.62], ["Ta", -14.67, -11.42, 1.66], ["Ta", -1.66, -14.66, 1.64], ["Ta", -0.02, -13.04, 0.01], ["Ta", 1.63, -14.68, 1.65], ["Ta", -16.28, -6.53, -3.26], ["Ta", -14.66, -8.15, -1.61], ["Ta", -13.03, -6.51, -3.28], ["Ta", -13.04, -9.77, 0.03], ["Ta", -11.4, -8.15, -1.61], ["Ta", -9.8, -6.53, -3.25], ["Ta", -8.18, -4.89, -4.9], ["Ta", -13.04, -13.08, 3.28], ["Ta", -11.43, -11.42, 1.65], ["Ta", -9.78, -9.77, 0.02], ["Ta", -8.16, -8.16, -1.61], ["Ta", -6.55, -6.53, -3.25], ["Ta", -4.9, -4.89, -4.88], ["Ta", -11.4, -14.69, 4.91], ["Ta", -9.77, -13.06, 3.27], ["Ta", -8.17, -11.43, 1.65], ["Ta", -6.52, -9.8, 0.03], ["Ta", -4.92, -8.17, -1.61], ["Ta", -3.26, -6.52, -3.25], ["Ta", -1.61, -4.89, -4.87], ["Ta", -9.75, -16.32, 6.58], ["Ta", -8.14, -14.68, 4.92], ["Ta", -6.52, -13.03, 3.26], ["Ta", -3.3, -9.8, 0.03], ["Ta", -1.64, -8.15, -1.62], ["Ta", -4.92, -14.67, 4.88], ["Ta", -3.31, -13.02, 3.25], ["Ta", -1.64, -11.41, 1.64], ["Ta", -0.01, -9.77, 0.0], ["Ta", -1.67, -14.67, 4.9], ["Ta", -0.03, -13.04, 3.27], ["Ta", -13.03, -13.06, 6.54], ["Ta", -14.65, -4.9, -1.61], ["Ta", -14.66, -8.14, 1.68], ["Ta", -13.03, -6.53, 0.01], ["Ta", -11.4, -4.89, -1.61], ["Ta", -13.05, -9.81, 3.27], ["Ta", -11.43, -8.13, 1.67], ["Ta", -9.79, -6.49, 0.04], ["Ta", -8.17, -4.87, -1.6], ["Ta", -6.54, -3.25, -3.25], ["Ta", -11.41, -11.42, 4.9], ["Ta", -9.79, -9.8, 3.28], ["Ta", -8.17, -8.15, 1.65], ["Ta", -6.55, -6.51, 0.02], ["Ta", -4.93, -4.89, -1.62], ["Ta", -3.26, -3.27, -3.26], ["Ta", -11.4, -14.71, 8.18], ["Ta", -9.76, -13.07, 6.55], ["Ta", -8.14, -11.43, 4.9], ["Ta", -6.52, -9.8, 3.25], ["Ta", -4.92, -8.13, 1.63], ["Ta", -3.27, -6.53, 0.0], ["Ta", -1.65, -4.89, -1.62], ["Ta", -8.1, -14.73, 8.21], ["Ta", -6.51, -13.07, 6.55], ["Ta", -4.91, -11.42, 4.91], ["Ta", -3.3, -9.8, 3.24], ["Ta", -1.65, -8.15, 1.63], ["Ta", 0.02, -6.5, -0.02], ["Ta", -3.32, -13.07, 6.55], ["Ta", -1.67, -11.42, 4.89], ["Ta", -0.03, -9.78, 3.26], ["Ta", -0.03, -13.04, 6.52], ["Ta", 1.62, -11.42, 4.89], ["Ta", -14.64, -4.93, 1.67], ["Ta", -11.41, -4.9, 1.7], ["Ta", -9.75, -3.24, 0.05], ["Ta", -13.05, -9.79, 6.52], ["Ta", -11.44, -8.13, 4.88], ["Ta", -9.78, -6.53, 3.27], ["Ta", -8.21, -4.85, 1.68], ["Ta", -6.56, -3.24, 0.02], ["Ta", -11.4, -11.43, 8.16], ["Ta", -9.78, -9.79, 6.53], ["Ta", -8.16, -8.14, 4.9], ["Ta", -6.54, -6.5, 3.27], ["Ta", -4.93, -4.86, 1.61], ["Ta", -3.27, -3.26, 0.0], ["Ta", -1.64, -1.64, -1.63], ["Ta", -9.75, -13.05, 9.79], ["Ta", -8.13, -11.44, 8.17], ["Ta", -6.53, -9.79, 6.5], ["Ta", -4.91, -8.15, 4.89], ["Ta", -3.29, -6.52, 3.27], ["Ta", -1.63, -4.89, 1.62], ["Ta", 0.04, -3.29, -0.02], ["Ta", -1.66, -8.15, 4.89], ["Ta", -0.01, -6.52, 3.25], ["Ta", -13.03, -3.27, 3.27], ["Ta", -13.04, -6.53, 6.53], ["Ta", -11.39, -4.89, 4.84], ["Ta", -8.18, -4.88, 4.88], ["Ta", -6.57, -3.23, 3.24], ["Ta", -4.9, -1.64, 1.63], ["Ta", -14.64, -1.66, 4.89]]}, "run_times": ["relaxations with the learned potential PET-MAD, and not DFT, 4 runs (200 atoms): 22 to 104 s each on 4 vCPUs (AMD EPYC, Intel Xeon).", "PBEsol test for moments, in VASP, 3 runs (200 atoms): 1,871 to 2,737 s each on 32 vCPUs (AMD EPYC).", "PBEsol relaxation, in VASP, 7 runs (200 atoms): 259 to 5,007 s each on 32 vCPUs (AMD EPYC).", "r²SCAN single point with optical matrix elements, in VASP, 6 runs (200 atoms): 3,623 to 7,889 s each on 32 vCPUs (AMD EPYC, Intel Xeon).", "PBEsol single point with optical matrix elements, in VASP, 6 runs (200 atoms): 925 to 4,727 s each on 32 vCPUs (AMD EPYC, Intel Xeon).", "LDA single point with optical matrix elements, in VASP, 6 runs (200 atoms): 1,363 to 5,577 s each on 32 vCPUs (AMD EPYC, Intel Xeon)."]}